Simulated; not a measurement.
{"formula": "NaLiMnSe2", "space_group": "P3m1", "property": "refractive index and optical absorption", "method": {"name": "r²SCAN by independent particles, moved to HSE06's gap, without excitons, local fields, phonons or spin–orbit coupling", "program": "dft", "known_error": "We have no test on magnets, and in our tests on 54 other crystals with direct gaps over 1.2 eV, it missed the refractive index measured below the gap by 3% on average."}, "notes": ["In a magnet one shift for all transitions is crude, and those within an ion's own shell, which colour many such crystals, are missing. Its magnetic order, with its orbitals, has less symmetry than the given structure, and so adds to any difference between polarisations. Domains, or warmth, would average that part out.", "The onsets share the error of HSE06's gap. In our tests on eight chalcogenides of divalent manganese, HSE06 missed the measured gap by 0.3 eV on average, and was about 1 eV too narrow in the one oxide.", "The remaining notes are on the crystal's structure and ground state.", "r²SCAN can choose the wrong magnetic order, or give one to a crystal that really has none."], "caution": "Some of these results are doubtful; see the notes after them.", "values": {"refractive_index_at_long_wavelengths": 2.19, "electronic_permittivity": 4.82, "refractive_index_at_589_nm": 2.32, "birefringence_at_long_wavelengths": 0.017, "birefringence_at_589_nm": 0.024, "abbe_number": 12, "onset_of_direct_absorption_at_1_per_μm_eV": 3.23, "onset_above_band_gap_eV": 0.1, "onset_of_direct_absorption_at_10_per_μm_eV": 3.44, "direct_absorption_at_589_nm_per_μm": 0, "efficiency_of_an_ideal_solar_cell_0.5_μm_thick_by_direct_absorption_percent": 2.7}, "structure": {"cell": {"a": 4.216, "c": 7.062}, "sites": [["Na", "1a", 0, 0, 0], ["Li", "1b", "1/3", "2/3", 0.3281], ["Mn", "1c", "2/3", "1/3", 0.593], ["Se", "1b", "1/3", "2/3", 0.7143], ["Se", "1c", "2/3", "1/3", 0.2394]], "relaxed_in": "r²SCAN", "starting_structure": "a calculated one, made by putting other elements into a structure from the Materials Project or the Crystallography Open Database and relaxing it with the learned potential PET-OMat"}, "ground_state": {"method": "r²SCAN", "program": "dft", "energy_above_hull_meV_per_atom": 0, "magnetic_order": "antiferromagnetic"}, "notes_on_the_results": {"notes": ["Every transition is moved up by 0.62 eV, which makes the least direct gap 3.13 eV, as in HSE06. That is also its band gap.", "The transition across r²SCAN's least direct gap is weak: its Kane energy 2|p|²/m is 0.03 eV, as a mean over polarisations (0.04 across c and 0.00 along c). That is summed over the 2 transitions within about 0.03 eV of the lowest. The first transition at that point whose mean Kane energy is 1 eV or more lies 0.20 eV higher.", "Some polarisation reaches 1 per μm at 3.20 eV, and at 3.29 eV all of them do, a spread of 0.09 eV. By axis, it is first reached at 3.22 eV across c and 3.24 eV along c.", "Up to 10 eV, the mean ε₂, smoothed by 0.1 eV, has peaks of 4.6 at 4.6 eV, 6.8 at 7.2 eV and 6.8 at 8.2 eV.", "Sunlight (AM1.5G) offers 1.3 mA/cm² above the band gap of 3.13 eV, of which a film 500 nm thick on a mirror, with no reflection at its front, absorbs 1.0. With only the radiative loss of a perfect absorber with that gap, a film's efficiency would be 2.7%.", "The order of its spins splits polarisations that the given structure makes alike, so the spread of the onsets is unsure, and the birefringence may owe something to that order.", "The remaining notes are on the crystal's structure and ground state.", "A non-collinear magnetic order, of which none was calculated, is likely to be lower.", "Without a U, the gap in r²SCAN of a compound with moments on an open d shell can be several times too narrow."]}, "run_times": {"this_property": ["HSE06 single point with band energies (20 atoms, 3×3×3 k-mesh, bands at 7 k-points, spin-polarised): 75 s on 16 vCPUs (AMD EPYC).", "r²SCAN single point with independent-particle optics (20 atoms, 144 k-points, 220 bands, k·p interpolation between the k-points, spin-polarised): 3.4 min on 16 vCPUs (AMD EPYC).", "r²SCAN single point with independent-particle optics (20 atoms, 144 k-points, 1 k-point for the optics, 58 empty bands, spin-polarised): 51 s on 16 vCPUs (AMD EPYC).", "Together these used 87 vCPU-minutes."]}}